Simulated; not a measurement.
{"formula": "Rb6Sn3Cl14", "space_group": "P3", "property": "Bader charges", "method": {"name": "r²SCAN+rVV10, with Bader's analysis of the density", "program": "our DFT code", "known_error": "In our tests on over 100 crystals, our DFT code's and VASP's mean charges of an element differed by 0.01 e in the median, and by about 0.3 e at most, in perchlorates, where our DFT code's match a calculation with all the electrons."}, "notes": ["Sites are numbered by element in the order of the structure's list, and are given only where an element's atoms differ by 0.05 e or more.", "A Bader charge is not an oxidation state: in a salt it's usually smaller, and in an alloy it also counts how the atoms share the space.", "Our own script averages the atoms' charges, and gives any maximum of the density on a bond between two like atoms of a non-metal or metalloid to those atoms.", "The values leave out spin–orbit coupling.", "The remaining notes are on the crystal's structure and ground state.", "The gap of a halide in r²SCAN+rVV10 is typically 25 to 35% too narrow, by our tests."], "caution": "The crystal's structure or ground state is in some doubt; see the notes after the results.", "structure": {"cell": {"a": 10.891, "c": 8.01}, "sites": [["Rb", "3d", 0.0374, 0.4783, 0], ["Rb", "3d", 0.2699, 0.2219, 0.4697], ["Sn", "1a", 0, 0, 0.0236], ["Sn", "1b", "1/3", "2/3", 0.5709], ["Sn", "1c", "2/3", "1/3", 0.6457], ["Cl", "1a", 0, 0, 0.6476], ["Cl", "1b", "1/3", "2/3", 0.1724], ["Cl", "3d", 0.0411, 0.2179, 0.2008], ["Cl", "3d", 0.1936, 0.7556, 0.7416], ["Cl", "3d", 0.4563, 0.2541, 0.824], ["Cl", "3d", 0.5232, 0.1244, 0.4697]], "relaxed_in": "r²SCAN+rVV10", "starting_structure": "a calculated one from the Alexandria database"}, "values": {"mean_charges_e": {"Rb": 0.87, "Sn": 1.57, "Cl": -0.71}, "charges_of_unlike_sites_e": {"Sn1": 1.3, "Sn2": 1.27, "Sn3": 2.13, "Cl1": -0.81, "Cl2": -0.84, "Cl3": -0.73, "Cl4": -0.72, "Cl5": -0.65, "Cl6": -0.65}, "mean_basin_volumes_Å3": {"Rb": 28.1, "Sn": 24.3, "Cl": 36.3}}, "ground_state": {"method": "r²SCAN+rVV10", "program": "our DFT code", "energy_above_hull_meV_per_atom": 90, "magnetic_order": "none"}, "notes_on_the_results": {"notes": ["The basins leave out 9% of the cell, where the density is under 0.001 electrons per bohr³.", "The remaining notes are on the crystal's structure and ground state.", "The crystal's relaxation moved far from the starting structure."]}, "run_times": {"this_property": ["Our DFT code, r²SCAN+rVV10 single point with Bader charges (23 atoms, 48 k-points): 62 s on 16 vCPUs (Intel Xeon)."]}}